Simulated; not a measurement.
{"formula": "TlSbS2", "space_group": "P-1", "property": "relaxed structure and ground state", "method": {"name": "r²SCAN+D4", "program": "dft", "in_general": "The crystal is relaxed with density functional theory in a plane-wave PAW code, using r²SCAN+D4, with spin. That is r²SCAN, a meta-GGA functional, with the D4 correction for dispersion forces. DFT starts from a learned potential's guess (PET-MAD or PET-OMat) where that lies near the starting structure, and from the starting structure too where the guess goes far. A few collinear magnetic orders are tried wherever a moment survives, and the relaxation keeps the starting symmetry unless such an order lowers it. All this is at 0 K, for perfectly ordered crystals, without zero-point energy, spin–orbit coupling or a Hubbard U. D4 adds an attraction between pairs of atoms, whose strength goes by their elements, their numbers of neighbours and their estimated charges, and a term for triples. For many elements the pairs' strength can change abruptly with the number of neighbours, which put steps of up to 40 meV per atom in the energies of their measured crystals as we scaled the cells. Such steps turned up with Be, Na, Mg, K, Ca, Cr, Mn, Fe, Co, Ni, Rb, Sr, Tc, Ru, Pd, In, Sn, Cs, Ba, Eu, Re, Os, Tl and Pb, though seldom with some of them. Smaller ones, of up to about 7 meV per atom, also turned up with some of the other elements, most often Mo and W.", "caveats": ["Spin–orbit coupling, which is left out, may narrow this gap. In our tests on 202 insulators with thallium, pooled over methods from PBE and r²SCAN to hybrids and G₀W₀, it took 0.15 eV off the gap in the median, and up to 1.0."]}, "notes": ["The dispersion term of r²SCAN+D4 can change abruptly with an atom's number of neighbours. As we scaled measured crystals' cells, this put steps of up to 13 meV per atom in the energies of some with Tl. We didn't check this crystal or its elements' references for such a step. One could make its cell and energy wrong."], "values": {"volume_Å3_per_atom": 27.54, "density_g_per_cm3": 5.88, "formation_energy_eV_per_atom": -0.43, "band_gap_eV": 1.66, "least_direct_gap_eV": 1.67, "magnetic_order": "none"}, "structure": {"cell": {"a": 6.213, "b": 6.404, "c": 11.885, "alpha": 100.67, "beta": 98.66, "gamma": 104.28}, "sites": [["Tl", "2i", 0.062, 0.3057, 0.1623], ["Tl", "2i", 0.3957, 0.7227, 0.5847], ["Sb", "2i", 0.0926, 0.212, 0.6579], ["Sb", "2i", 0.4674, 0.7854, 0.0926], ["S", "2i", 0.0883, 0.1805, 0.4044], ["S", "2i", 0.1305, 0.2135, 0.8795], ["S", "2i", 0.4882, 0.8189, 0.8635], ["S", "2i", 0.5025, 0.7736, 0.3209]], "relaxed_in": "r²SCAN+D4", "starting_structure": "a measured one from the Crystallography Open Database", "before_relaxation": {"space_group": "P-1", "cell": {"a": 6.123, "b": 6.293, "c": 11.838, "alpha": 101.34, "beta": 98.39, "gamma": 103.21}, "sites": [["Tl", "2i", 0.0616, 0.3084, 0.1619], ["Tl", "2i", 0.3944, 0.7154, 0.582], ["Sb", "2i", 0.0961, 0.2163, 0.6583], ["Sb", "2i", 0.4641, 0.7844, 0.093], ["S", "2i", 0.088, 0.18, 0.4044], ["S", "2i", 0.132, 0.221, 0.8806], ["S", "2i", 0.485, 0.811, 0.8603], ["S", "2i", 0.499, 0.778, 0.3231]]}}, "measured": ["Measured at an unlisted temperature: a = 6.123 Å, b = 6.293 Å, c = 11.838 Å, α = 101.34°, β = 98.39° and γ = 103.21° (Rey et al., Acta Crystallographica C, 1983; COD 9007704). The relaxed volume is 3.3% larger. In the measured cell, the relaxed fractional coordinates put every atom within 0.06 Å of its measured place. One Tl atom's nearest Tl in the measured crystal lies at 3.61 Å, and in the relaxed one those two lie 3.79 Å apart. Either the calculation or the measurement may be at fault, since published coordinates are often much less sure than the cell."], "notes_on_the_results": {"notes": ["Relaxed TlSbS₂: space group P-1, 16 atoms in the primitive cell, 27.54 Å³ per atom, 5.88 g/cm³", "Neighbours: Tl1 has 7 S at 3.12 to 3.66 Å. Tl2 has 7 S at 3.08 to 3.72 Å, 1 Sb at 3.68 Å and 1 Tl at 3.79 Å. Sb1 has 4 S (3 at 2.41 to 2.61 and 1 at 2.98 Å) and 1 Tl at 3.68 Å [SbS₄, all to one side, with angles of 84 to 173°]. Sb2 has 4 S at 2.43 to 2.79 Å [SbS₄, all to one side, with angles of 86 to 173°]. S1 has 2 Sb at 2.41 and 2.98 Å and 4 Tl at 3.09 to 3.61 Å. S2 and S4 have 2 Sb at 2.47 to 2.71 Å (92 to 94° apart) and 3 Tl at 3.08 to 3.66 Å. S3 has 2 Sb at 2.43 and 2.79 Å (94° apart) and 3 Tl (1 at 3.13, 1 at 3.19 and 1 at 3.27 Å). The shortest Sb–Sb distance is 3.71 Å.", "DFT ends in this structure both from the starting structure and from a learned potential's guess.", "Formation energy: −0.430 eV per atom, from hcp Tl (space group P6_3/mmc), rhombohedral Sb (space group R-3m) and orthorhombic S₈ (space group Fddd).", "Magnetism: no moments survive from a start with parallel spins.", "Band gap (r²SCAN+D4): 1.66 eV, indirect, from a point near k = (−0.43, 0.16, 0.16) to a point near k = (−0.46, 0.09, 0.22). At their nearest, the two edges' k-points lie 0.08 Å⁻¹ apart. The least direct gap is 1.67 eV, at a point near k = (−0.44, 0.14, 0.17). Spin–orbit coupling, which is left out, may narrow this gap. In our tests on 202 insulators with thallium, pooled over methods from PBE and r²SCAN to hybrids and G₀W₀, it took 0.15 eV off the gap in the median, and up to 1.0. Here k is in the reciprocal axes of the conventional cell."]}, "run_times": {"this_calculation": ["r²SCAN+D4 single point, 2 runs (16 atoms, 24 k-points, spin-polarised): 10 to 11 s each on 16 vCPUs.", "r²SCAN+D4 relaxation, 4 runs (16 atoms): from 7 s (18 k-points, 7 steps) to 25 s (100 k-points, 5 steps) on 16 vCPUs, summing to 55 s.", "r²SCAN+D4 single point with band energies, 3 runs (16 atoms, 24 k-points): from 8 s (bands at 56 k-points) to 11 s (bands at 132 k-points) on 16 vCPUs, summing to 28 s.", "Together these used 28 vCPU-minutes."]}}